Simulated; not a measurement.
{"material": "amorphous Er₀.₇Hf₀.₃O₁.₆₅ on 3C-SiC", "family": "amorphous insulators on silicon, germanium and other cubic channels", "design": {"channel": "3C-SiC", "host": "Er", "guest": "Hf", "share": 0.3, "nitrogen": 0}, "what": "one cell of amorphous Er₀.₇Hf₀.₃O₁.₆₅", "formula": "Er26Hf11O61", "method": "Quenched from the melt with the learned potential PET-MAD, which also gave the vibrations, and relaxed with its cell in r²SCAN (our DFT code). The gap with vibrations is from one snapshot, so its difference from the gap at rest is noisy. A gap is at Γ. It passes over one filled level for every 20 anions, and up to as many empty ones that are spread over fewer than ten atoms. The optical permittivity is from r²SCAN in VASP.", "check_against_measurements": {"summary": "This method failed its check, against internal photoemission from one group on 12 channels and photoemission from seven groups on silicon. Between channels, a change in the insulator's conduction edge over the channel's valence edge was 0.68 eV off (root mean square), where 0.5 was allowed and predicting no change gives 0.70. A change of insulator was 0.69 eV off for electrons, against 0.64, and 0.87 for holes, against 0.92. Without silica, both were about twice as far off as predicting no change. Against internal photoemission, the conduction edges of insulators other than silica lay 0.5 eV too low on silicon, on average, and 0.5 eV too high on germanium. Barriers for holes were 0.7 eV too high on average, and Al₂O₃'s and HfO₂'s on silicon 0.9 to 2.3 eV too high. Nine of the alloy channels weren't compared, SiGe among them. The channel's gap, which the barrier for electrons subtracts, is unchecked, as are the density, the permittivity and the bonds.", "properties": {}}, "known_limit": "Where our DFT code holds a lanthanide's 4f shell in the core, it uses pslibrary's PAW files with an added f projector. That projector was set by agreement with VASP, so a repeat in VASP isn't wholly independent.", "caveats": ["The learned potential treated Er as Y. DFT has Er with its 4f shell in the core, so the edges leave out any 4f levels.", "By our own rule, a cell is partly crystallised if its cations' strongest Bragg peak is over half a perfect crystal's. Glassy ones have 0.15 to 0.4 of it, and some lie between.", "The hybrid's gaps of these glasses can miss those of real films by about 2 eV either way. Silica's is 9.9 eV against a measured 8.9 (Afanas'ev and Stesmans, 2000)."], "quench_ps": 13.8, "partly_crystallised": false, "density_g_cm3": 8.633, "optical_permittivity_zz": 3.771, "gap_ev": {"r2scan": 4.025, "hse06": 5.053, "dielectric_dependent_pbe0": 5.932, "dielectric_dependent_pbe0_with_vibrations": 5.769}, "cations": {"Er": {"anions_around": 6.115, "median_bond_angstrom": 2.243}, "Hf": {"anions_around": 6.0, "median_bond_angstrom": 2.093}}, "largest_force_left_ev_angstrom": 0.016, "structure_from_learned_potential": {"lattice_angstrom": [[11.345, 0.0, 0.0], [0.0, 11.345, 0.0], [0.0, 0.0, 11.345]], "sites_fractional": [["O", 0.1399, 0.6388, 0.4609], ["O", 0.7058, 0.3842, 0.3711], ["O", 0.8057, 0.3589, 0.1358], ["O", 0.479, 0.06, 0.3998], ["Er", 0.4857, 0.6284, 0.5352], ["Hf", 0.8074, 0.0158, 0.8085], ["O", 0.7532, 0.7451, 0.8084], ["Er", 0.2901, 0.6121, 0.826], ["Er", 0.127, 0.3925, 0.1298], ["O", 0.8827, 0.9106, 0.9292], ["O", 0.2613, 0.8738, 0.3635], ["Er", 0.9659, 0.7518, 0.8162], ["O", 0.9645, 0.4225, 0.7838], ["O", 0.7207, 0.0838, 0.4193], ["O", 0.89, 0.638, 0.321], ["Er", 0.0588, 0.0267, 0.666], ["Hf", 0.6197, 0.3731, 0.5225], ["O", 0.004, 0.2937, 0.0024], ["Er", 0.3194, 0.0063, 0.4827], ["Hf", 0.1275, 0.964, 0.2805], ["O", 0.0142, 0.2985, 0.2672], ["O", 0.2264, 0.4997, 0.2517], ["Er", 0.6213, 0.3835, 0.1802], ["O", 0.8175, 0.7914, 0.1533], ["Hf", 0.3765, 0.4411, 0.318], ["Er", 0.1182, 0.3231, 0.8421], ["Hf", 0.7273, 0.714, 0.309], ["O", 0.7075, 0.1597, 0.8636], ["Er", 0.8857, 0.4434, 0.3141], ["O", 0.8141, 0.8572, 0.4235], ["O", 0.72, 0.1049, 0.1347], ["O", 0.178, 0.9956, 0.8245], ["O", 0.0702, 0.7909, 0.2495], ["Er", 0.3463, 0.145, 0.2101], ["Er", 0.3243, 0.1025, 0.7647], ["Er", 0.242, 0.6921, 0.2971], ["Hf", 0.7479, 0.7974, 0.987], ["O", 0.4645, 0.4447, 0.4794], ["Er", 0.9916, 0.7521, 0.4462], ["O", 0.5893, 0.8105, 0.2392], ["O", 0.9191, 0.678, 0.6121], ["Hf", 0.8857, 0.0243, 0.4231], ["Er", 0.6128, 0.0027, 0.2718], ["Er", 0.2375, 0.8748, 0.9873], ["Er", 0.3822, 0.3815, 0.9852], ["O", 0.7096, 0.2569, 0.6274], ["O", 0.3161, 0.2937, 0.7952], ["O", 0.716, 0.4422, 0.8766], ["O", 0.2042, 0.4645, 0.9445], ["O", 0.9582, 0.1499, 0.5285], ["O", 0.458, 0.0563, 0.8885], ["O", 0.9588, 0.0469, 0.2668], ["O", 0.6816, 0.9668, 0.682], ["O", 0.2106, 0.0015, 0.1337], ["O", 0.2167, 0.1235, 0.5986], ["Er", 0.8804, 0.453, 0.9682], ["Er", 0.0714, 0.5401, 0.6123], ["O", 0.0466, 0.9398, 0.4676], ["O", 0.6589, 0.5797, 0.2182], ["Hf", 0.3274, 0.366, 0.6124], ["O", 0.4212, 0.6235, 0.3387], ["O", 0.5501, 0.7303, 0.6836], ["O", 0.0838, 0.7619, 0.9983], ["O", 0.1192, 0.6549, 0.759], ["Hf", 0.4983, 0.6724, 0.1521], ["O", 0.4885, 0.0462, 0.1354], ["O", 0.4863, 0.2619, 0.6208], ["O", 0.2744, 0.3469, 0.4395], ["O", 0.3213, 0.5378, 0.6441], ["O", 0.5488, 0.2786, 0.0003], ["O", 0.6563, 0.6841, 0.4667], ["O", 0.9585, 0.4035, 0.4956], ["O", 0.8734, 0.655, 0.9718], ["O", 0.9865, 0.5274, 0.1343], ["O", 0.4669, 0.2977, 0.2676], ["O", 0.3583, 0.7884, 0.8618], ["Er", 0.6175, 0.5975, 0.8207], ["Er", 0.1052, 0.2586, 0.4451], ["O", 0.4548, 0.4938, 0.1371], ["O", 0.2093, 0.1112, 0.3498], ["O", 0.6268, 0.4951, 0.6418], ["O", 0.2695, 0.2692, 0.0935], ["Er", 0.8991, 0.1905, 0.135], ["O", 0.4338, 0.9896, 0.6438], ["Er", 0.5136, 0.8858, 0.7956], ["Er", 0.5895, 0.0917, 0.5651], ["Hf", 0.9728, 0.7012, 0.1236], ["Er", 0.8953, 0.2955, 0.65], ["O", 0.3405, 0.7416, 0.1243], ["O", 0.9382, 0.1401, 0.7691], ["O", 0.1464, 0.3527, 0.6399], ["O", 0.9094, 0.9081, 0.6924], ["Er", 0.605, 0.3125, 0.8038], ["O", 0.6565, 0.9411, 0.9305], ["O", 0.5925, 0.7009, 0.9971], ["Hf", 0.5929, 0.1015, 0.0012], ["Er", 0.748, 0.7828, 0.6142], ["O", 0.4596, 0.4959, 0.8522]]}, "structure_after_r2scan": {"lattice_angstrom": [[11.31, -0.454, 0.103], [-0.454, 11.393, 0.078], [0.103, 0.078, 10.897]], "sites_fractional": [["O", 0.1449, 0.653, 0.47], ["O", 0.7095, 0.4193, 0.3686], ["O", 0.8053, 0.3547, 0.1468], ["O", 0.4824, 0.0744, 0.4007], ["Er", 0.4619, 0.6317, 0.5325], ["Hf", 0.8111, 0.0124, 0.8015], ["O", 0.7571, 0.7394, 0.8088], ["Er", 0.276, 0.6015, 0.8303], ["Er", 0.1259, 0.401, 0.1308], ["O", 0.8842, 0.9137, 0.9262], ["O", 0.2728, 0.8838, 0.3615], ["Er", 0.9668, 0.7509, 0.8119], ["O", 0.9412, 0.4053, 0.7879], ["O", 0.7319, 0.0697, 0.4107], ["O", 0.89, 0.6402, 0.3193], ["Er", 0.0725, 0.0365, 0.6687], ["Hf", 0.6164, 0.3873, 0.5202], ["O", 0.9958, 0.2904, 0.0112], ["Er", 0.3225, 0.0123, 0.4926], ["Hf", 0.1387, 0.969, 0.2756], ["O", 0.0093, 0.3004, 0.2694], ["O", 0.2156, 0.5111, 0.2619], ["Er", 0.6305, 0.4131, 0.1714], ["O", 0.8302, 0.7991, 0.1541], ["Hf", 0.3695, 0.4422, 0.3011], ["Er", 0.0935, 0.3037, 0.8393], ["Hf", 0.7311, 0.7166, 0.3087], ["O", 0.7079, 0.1578, 0.8429], ["Er", 0.8937, 0.4487, 0.3132], ["O", 0.8223, 0.8438, 0.4292], ["O", 0.7187, 0.0934, 0.1168], ["O", 0.1901, 0.9956, 0.8177], ["O", 0.0791, 0.7927, 0.2518], ["Er", 0.3657, 0.1611, 0.2331], ["Er", 0.3473, 0.1098, 0.7782], ["Er", 0.2432, 0.701, 0.2975], ["Hf", 0.7498, 0.799, 0.9885], ["O", 0.4613, 0.4529, 0.4886], ["Er", 0.9967, 0.7526, 0.4511], ["O", 0.5987, 0.8168, 0.2342], ["O", 0.9204, 0.6768, 0.6178], ["Hf", 0.8941, 0.0126, 0.4281], ["Er", 0.6119, 0.005, 0.2664], ["Er", 0.2563, 0.8844, 0.9781], ["Er", 0.3735, 0.3729, 0.9736], ["O", 0.7087, 0.2571, 0.6014], ["O", 0.2874, 0.2845, 0.806], ["O", 0.6858, 0.4394, 0.9371], ["O", 0.1987, 0.4463, 0.9474], ["O", 0.9657, 0.146, 0.5292], ["O", 0.4344, 0.0001, 0.9103], ["O", 0.9695, 0.0454, 0.266], ["O", 0.6881, 0.9576, 0.6663], ["O", 0.2285, 0.0168, 0.1277], ["O", 0.2415, 0.1408, 0.6082], ["Er", 0.8762, 0.4524, 0.9736], ["Er", 0.0748, 0.5352, 0.6131], ["O", 0.0581, 0.9407, 0.4737], ["O", 0.6583, 0.5974, 0.1963], ["Hf", 0.3162, 0.3505, 0.6174], ["O", 0.4173, 0.6283, 0.3326], ["O", 0.5505, 0.7147, 0.6856], ["O", 0.0854, 0.7751, 0.9917], ["O", 0.1014, 0.6319, 0.7757], ["Hf", 0.4935, 0.6806, 0.1465], ["O", 0.4888, 0.0629, 0.1419], ["O", 0.4825, 0.2641, 0.6399], ["O", 0.2789, 0.338, 0.4347], ["O", 0.2961, 0.5266, 0.6438], ["O", 0.4997, 0.2366, 0.9369], ["O", 0.6443, 0.6726, 0.4667], ["O", 0.9609, 0.4058, 0.492], ["O", 0.8681, 0.6527, 0.974], ["O", 0.9908, 0.5294, 0.1306], ["O", 0.4918, 0.3155, 0.2764], ["O", 0.3436, 0.7775, 0.8436], ["Er", 0.6128, 0.5896, 0.831], ["Er", 0.1036, 0.2604, 0.4334], ["O", 0.4527, 0.5003, 0.1244], ["O", 0.2161, 0.1141, 0.3587], ["O", 0.6512, 0.4763, 0.6686], ["O", 0.2888, 0.3125, 0.1557], ["Er", 0.8918, 0.1903, 0.1459], ["O", 0.4421, 0.9919, 0.6496], ["Er", 0.509, 0.8682, 0.7908], ["Er", 0.6014, 0.0918, 0.5628], ["Hf", 0.9755, 0.7048, 0.1219], ["Er", 0.8953, 0.2882, 0.6384], ["O", 0.3408, 0.749, 0.118], ["O", 0.9549, 0.1445, 0.7735], ["O", 0.1269, 0.3408, 0.635], ["O", 0.9142, 0.9137, 0.6852], ["Er", 0.6223, 0.313, 0.7965], ["O", 0.6587, 0.9383, 0.9183], ["O", 0.579, 0.7148, 0.9821], ["Hf", 0.583, 0.0868, 0.9861], ["Er", 0.7457, 0.7725, 0.6141], ["O", 0.4417, 0.5031, 0.8485]]}, "run_times": ["r²SCAN and HSE06 on the channel's crystal in our DFT code (8 atoms): 9 s on 16 vCPUs (AMD EPYC).", "melt, quench and vibrations of the glass with PET-MAD, 6 runs (98 atoms): 1,581 to 2,340 s each on 4 vCPUs (AMD EPYC).", "r²SCAN relaxation of the glass in our DFT code, 6 runs (98 atoms): 238 to 460 s each on 16 vCPUs (AMD EPYC, Intel Xeon).", "levels of the glass in our DFT code, once with HSE06 and twice with dielectric-dependent PBE0, 6 runs (98 atoms): 352 to 919 s each on 16 vCPUs (AMD EPYC, Intel Xeon).", "melt and quench of the insulator on the channel with PET-MAD, 10 runs (227 atoms): 601 to 1,592 s each on 16 vCPUs (AMD EPYC, Intel Xeon).", "r²SCAN relaxation of the stack in our DFT code, 10 runs (227 atoms): 110 to 354 s each on 16 vCPUs (AMD EPYC, Intel Xeon)."]}